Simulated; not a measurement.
{"formula": "Bi2GaSe4Cl", "space_group": "C2/m", "property": "effective masses", "method": {"name": "r²SCAN+rVV10 without spin–orbit coupling or phonons, as the bare bands' conductivity masses, averaged over each edge's carriers at 300 K", "program": "The DFT code and BoltzTraP2 26.3.1", "known_error": "Without spin–orbit coupling, masses in compounds of Tl, Pb, Bi, Po or At can be far off, and in our tests on two lead chalcogenides were about four times the measured ones or more."}, "notes": ["A carrier's mass is the harmonic mean over directions.", "The distance to the next band is the least at one k-point, among the states within 0.1 eV of the edge.", "Spin–orbit coupling on its heavy atoms can change the masses markedly.", "Coordinates of k are in the reciprocal axes of the conventional cell.", "The remaining notes are on the crystal's structure and ground state.", "Without spin–orbit coupling, the gap in r²SCAN+rVV10 of a compound of Pb, Bi or Po can be far wider than the real one, as it is in PbTe and Bi₂Te₃.", "With spin–orbit coupling a gap in r²SCAN+rVV10 is usually too narrow, so it needn't be nearer the real one than the gap without."], "structure": {"cell": {"a": 12.611, "b": 3.962, "c": 9.126, "beta": 118.12}, "sites": [["Bi", "4i", 0.1993, 0, 0.7368], ["Ga", "2a", 0, 0, 0], ["Se", "4i", 0.1588, 0, 0.3019], ["Se", "4i", 0.3851, 0, 0.0618], ["Cl", "2d", 0, 0.5, 0.5]], "relaxed_in": "r²SCAN+rVV10", "starting_structure": "a calculated one from the Open Quantum Materials Database"}, "values": {"electron_mass_mₑ": 0.27, "electron_masses_by_direction_mₑ": {"along b": 0.18, "at 13° from [101]": 0.33, "at 7° from [10−1]": 0.41}, "electron_density_of_states_mass_mₑ": 0.44, "effective_density_of_conduction_states_at_300_K_per_cm3": 7.3e+18, "conduction_bottom_at": "near k = (0.39, 0, −0.36)", "distance_to_the_next_conduction_band_eV": 1.19, "hole_mass_mₑ": 0.54, "hole_masses_by_direction_mₑ": {"at 6° from a": 0.37, "along b": 0.42, "at 6° from the normal to the ab plane": 2.0}, "hole_density_of_states_mass_mₑ": 1.9, "effective_density_of_valence_states_at_300_K_per_cm3": 6.7e+19, "valence_top_at": "Γ", "distance_to_the_next_valence_band_eV": 0.05}, "ground_state": {"method": "r²SCAN+rVV10", "program": "dft", "energy_above_hull_meV_per_atom": 49, "magnetic_order": "none"}, "run_times": {"this_property": ["r²SCAN+rVV10 single point with band energies, 5 runs (8 atoms, 48 k-points): from 4 s (bands at 85 k-points) to 14 s (bands at 320 k-points) on 16 vCPUs, summing to 39 s.", "r²SCAN+rVV10 single point with band energies (8 atoms, 48 k-points, bands at 2 k-points): 3 s on 4 vCPUs (AMD EPYC).", "BoltzTraP2, band interpolation and Boltzmann transport (8 atoms, 4 bands, 603 irreducible k-points): 6 s on 4 vCPUs (AMD EPYC).", "Together these used 11 vCPU-minutes."]}}